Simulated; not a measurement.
{"formula": "Ca4Nb2O9", "space_group": "P2_1/c", "property": "point defect", "of": {"defect": "interstitial H"}, "method": {"name": "DD-RSH-CAM supercell at one k-point, with the atoms held where r²SCAN left them after a search in PBEsol, and corrected for its size", "program": "VASP 6.6.1, with our DFT code for the band gap and the permittivities, and pydefect 0.10.1 for the correction", "known_error": "Hydrogen's levels were 0.13 eV from measured ones on average in eight semiconductors, though in wide gaps it came out deep where a shallow state is also seen."}, "notes": ["Charges from +1 to −1 were calculated, in a supercell of 120 atoms whose images lie 11.0 Å apart. There, at one mean-value k-point, away from Γ, VASP relaxed eleven defect structures with PBEsol, and then, with r²SCAN, the best at each charge that the defect held. A relaxation stops, often at its first step in the second functional, once it is predicted to gain under 4 meV more in the first or 8 meV in the second, and that gain is counted. One that runs out of steps may have up to 50 meV left. The size correction (after Kumagai and Oba) uses a static permittivity of 21 to 51 by axis.", "VASP then ran DD-RSH-CAM on four of the defect's structures and on the perfect cell, with the atoms held. Those are the states that were stable in r²SCAN or might become so, and the hybrid hasn't tested any other charge. The valence-band top is the perfect cell's highest level, moved by r²SCAN's step from its k-point to the true top, and the gap of 6.3 eV is DD-RSH-CAM's by our DFT code. DD-RSH-CAM's share of exact exchange falls from 100% at short range to 24% at long range, which is the inverse of the crystal's electronic permittivity, and is half way between at 0.3 Å. Where a band edge is made of d levels whose shell isn't full, DD-RSH-CAM's gap can be far too wide: by 1 to 3 eV in the monoxides from MnO to NiO (Liu et al., 2020, J. Phys.: Condens. Matter 32, 015502). In our tests it is 0.7 eV too wide in TiO₂, whose shell is empty, and in LiCoO₂, whose cobalt has no moment, it is 6.5 eV where HSE06 gives 4.2.", "Only its likeliest places were calculated, so a lower one may have been missed. Only the nearest neighbours are listed, so longer bonds may be left out.", "The remaining notes are on the crystal's structure and ground state.", "In a wide-gap oxide of Ti, V, Nb, Ta, Mo or W, the gap in r²SCAN is typically 0 to 15% below the measured edge of absorption, by our tests."], "caution": "Some of these results are doubtful; see the notes after them.", "values": {"host_band_gap_eV": 6.25, "stable_charges": [1, 0, -1], "transition_levels": [{"charges": "+1/0", "above_valence_band_eV": 5.11, "below_conduction_band_eV": 1.15}, {"charges": "0/-1", "above_valence_band_eV": 5.33, "below_conduction_band_eV": 0.92}]}, "structure": {"cell": {"a": 9.82, "b": 5.522, "c": 17.049, "beta": 123.98}, "sites": [["Ca", "2a", 0, 0, 0], ["Ca", "2d", 0.5, 0, 0.5], ["Ca", "4e", 0.0449, 0.0204, 0.3917], ["Ca", "4e", 0.2865, 0.5022, 0.7705], ["Ca", "4e", 0.3776, 0.0165, 0.0738], ["Nb", "4e", 0.1768, 0.5103, 0.3371], ["Nb", "4e", 0.3301, 0.5082, 0.1621], ["O", "4e", 0.0474, 0.7005, 0.7502], ["O", "4e", 0.1244, 0.616, 0.4246], ["O", "4e", 0.1714, 0.1699, 0.5515], ["O", "4e", 0.1995, 0.7019, 0.6291], ["O", "4e", 0.2232, 0.0926, 0.7342], ["O", "4e", 0.2636, 0.2096, 0.4026], ["O", "4e", 0.3798, 0.6778, 0.3989], ["O", "4e", 0.4435, 0.6183, 0.1066], ["O", "4e", 0.479, 0.2133, 0.2175]], "relaxed_in": "r²SCAN", "starting_structure": "a calculated one from the Materials Project"}, "ground_state": {"method": "r²SCAN", "program": "our DFT code", "energy_above_hull_meV_per_atom": 0, "magnetic_order": "none"}, "notes_on_the_results": {"notes": ["As the Fermi level rises through the gap, the defect's charge goes from +1 to 0, then −1. (+1/0) lies 5.11 eV above the valence-band top and 1.15 eV below the conduction-band bottom. (0/−1) lies 5.33 eV above the valence-band top and 0.92 eV below the conduction-band bottom.", "Counting from the valence-band top, the study from r²SCAN's energies, in HSE06's gap of 4.9 eV, has (+1/−1) at 4.17 eV. That puts (+1/−1) 0.78 eV below HSE06's conduction-band bottom.", "At a charge of +1, it has 1 O at 0.99 Å. At a charge of 0, with one unpaired electron and 83% of the atoms' spin on one Nb, it has 1 O at 0.99 Å. At a charge of −1, it has 1 Nb at 1.83 Å, 1 Ca at 2.11 Å and 2 O at 2.11 to 2.17 Å.", "The charge 0 is stable by only 0.11 eV, which is within this method's error, so it may not be stable at all."]}, "run_times": {"this_property": ["Our DFT code, r²SCAN DFPT permittivity and Born charges with their ground state (60 atoms, 16 k-points, further k-points of its own for the field's response): 57 s on 16 vCPUs (AMD EPYC).", "Our DFT code, RPA@r²SCAN dielectric matrix at one q-point with its ground state (60 atoms, 2 k-points, 3,198 empty bands, 100 eV screening cutoff): 6.8 min on 16 vCPUs (AMD EPYC).", "Our DFT code, DD-RSH-CAM single point (60 atoms, 8 k-points): 4.4 min on 32 vCPUs (AMD EPYC).", "Our DFT code, DD-RSH-CAM's screened stand-in single point with band energies (60 atoms, 8 k-points, bands at 4 k-points): 6.8 min on 32 vCPUs (AMD EPYC).", "Our DFT code, r²SCAN single point (60 atoms, 16 k-points): 16 s on 16 vCPUs (AMD EPYC).", "Our DFT code, HSE06 single point with band energies (60 atoms, 8 k-points, bands at 4 k-points): 5.8 min on 32 vCPUs (AMD EPYC).", "Our DFT code, r²SCAN single point with band energies (60 atoms, 30 k-points, bands at 4 k-points): 19 s on 16 vCPUs (AMD EPYC).", "Our DFT code, r²SCAN DFPT Γ-point phonons, permittivity and Born charges with their ground state (60 atoms, 16 k-points, further k-points of its own for the field's response): 6.7 min on 16 vCPUs (AMD EPYC).", "pydefect, finite-size charge corrections, 20 runs: 2 to 5 s each on 4 vCPUs (AMD EPYC), summing to 68 s.", "Its runs, timed or not, include those on the perfect crystal, and the semilocal search for the defect's structures."]}}